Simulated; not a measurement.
{"formula": "Zr2TiInN", "space_group": "P4/mmm", "property": "plasma frequency and Fermi velocity", "method": {"name": "r²SCAN", "program": "The DFT code and BoltzTraP2 26.3.1", "known_error": "In our tests on 28 metals, its plasma frequencies missed the measured ones by 13% in the median and were mostly too high, most of all in the magnets Fe and FeSn, at 1.7 and 2.6 times the measured."}, "notes": ["BoltzTraP2 interpolated the bands from 726 irreducible k-points. The sums over the Fermi surface are at 300 K, without spin–orbit coupling. The plasma frequency is Drude's, unscreened. All electrons are taken to have one mean free path λ, which isn't calculated. Correlations that make electrons heavier are left out.", "These are the figures of the magnetic order that is given, and can change much with that order.", "The remaining notes are on the crystal's structure and ground state.", "r²SCAN can give a metal moments that are too large, or that the real one lacks, and can choose the wrong order."], "values": {"plasma_frequency_eV": 1.89, "rms_fermi_velocity_1e5_m_per_s": 2.64, "resistivity_times_mean_free_path_1e-16_ohm_m2": 38.8, "lowest_plasma_frequency_eV": 1.6, "highest_plasma_frequency_eV": 2.02, "resistivity_times_mean_free_path_along_best_axis_1e-16_ohm_m2": 36.0, "resistivity_times_mean_free_path_along_worst_axis_1e-16_ohm_m2": 46.0}, "structure": {"cell": {"a": 4.586, "c": 4.084}, "sites": [["Zr", "2e", 0, 0.5, 0.5], ["Ti", "1a", 0, 0, 0], ["In", "1c", 0.5, 0.5, 0], ["N", "1b", 0, 0, 0.5]], "relaxed_in": "r²SCAN", "starting_structure": "a calculated one from the Alexandria database"}, "ground_state": {"method": "r²SCAN", "program": "dft", "energy_above_hull_meV_per_atom": 37, "magnetic_order": "antiferromagnetic"}, "notes_on_the_results": {"notes": ["The plasma frequency is 2.02 eV in the ab plane and 1.60 along c, with a root mean square of 1.89. On their own k-mesh, these sums have 0.34 states per eV and atom at the Fermi level.", "The resistivity times λ is 36.0 × 10⁻¹⁶ Ω m² in the ab plane and 46.0 along c, with a harmonic mean of 38.8."]}, "run_times": {"this_property": ["r²SCAN single point with band energies, 7 runs (10 atoms, 486 k-points, spin-polarised): from 14 s (bands at 50 k-points) to 95 s (bands at 320 k-points) on 16 vCPUs (AMD EPYC), summing to 4.2 min.", "BoltzTraP2, band interpolation and Boltzmann transport, 4 runs (10 atoms, 16 bands): from 5 s (50 irreducible k-points) to 10 s (726 irreducible k-points) on 4 vCPUs (AMD EPYC), summing to 27 s.", "Together these used 70 vCPU-minutes."]}}